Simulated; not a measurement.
{"formula": "Sc2Ni3RhSi4", "space_group": "P-4m2", "property": "relaxed structure and formation energy", "method": {"name": "r²SCAN", "program": "dft", "known_error": "On alloys and other crystals with few anions or none in our tests, it missed measured formation enthalpies by 0.05 eV per atom and volumes by 1.5% on average. Its competing phases and elements may have used any of our builds. Put on one zero, their energies agreed within 0.13 meV per atom in nine of ten, but about one magnetic run in fifty ended in another state."}, "notes": ["A learned potential took the relaxation's first steps, and DFT finished it. No distortion of lower symmetry was looked for, except any that an order of spins or orbitals brings, so the crystal may be unstable against one.", "The hull is built from a list of measured and predicted phases of these elements, in the same method. Most of those were relaxed by a learned potential and then loosely by DFT, which in a few left the potential's cell as it was.", "In our tests the cohesive energies of 22 transition metals missed by 0.4 eV per atom on average, and a compound carries its elements' errors in proportion.", "The states at the Fermi level are averaged over about 0.1 eV.", "A label such as Ni1 counts that element's sites, in the structure's order.", "The formation energy is relative to hcp Sc (ferromagnetic in r²SCAN, unlike the real metal; the moments lower that metal by about 40 meV per Sc atom), ferromagnetic fcc Ni, fcc Rh and diamond Si.", "Our list of phases has no other structure of this formula, so none was compared."], "values": {"formation_energy_eV_per_atom": -0.88, "energy_above_hull_meV_per_atom": 0, "cohesive_energy_eV_per_atom": 5.49, "band_gap_eV": 0.0, "states_at_fermi_level_per_eV_per_atom": 0.4, "unenhanced_sommerfeld_coefficient_mJ_per_K2_per_mol_of_atoms": 0.94, "density_g_per_cm3": 5.72, "volume_Å3_per_atom": 13.97, "magnetic_order": "none", "dimensions_of_bonding": 3, "is_polar": false, "nearest_neighbours_Å": {"Ni–Si": 2.21, "Rh–Si": 2.34, "Sc–Ni": 2.9}, "neighbours": {"Sc": "6 Ni (4 at 2.90 and 2 at 3.14 Å), 8 Si (4 at 2.92 and 4 at 3.00 Å) and 2 Rh at 3.14 Å", "Ni1": "4 Si at 2.34 Å, 4 Rh at 2.69 Å and 4 Sc at 3.14 Å [distorted cuboctahedron]", "Ni2": "5 Si (1 at 2.21 and 4 at 2.27 Å) and 4 Sc at 2.90 Å", "Rh": "4 Si at 2.34 Å, 4 Ni at 2.69 Å and 4 Sc at 3.14 Å [distorted cuboctahedron]", "Si1 and Si2": "4 Ni at 2.27 Å, 4 Si at 2.69 Å and 4 Sc at 3.00 Å [distorted cuboctahedron]", "Si3": "3 Ni (1 at 2.21 and 2 at 2.34 Å), 2 Rh at 2.34 Å and 4 Sc at 2.92 Å"}, "shortest_distances_of_other_pairs_Å": {"Ni–Ni": 3.66, "Sc–Sc": 3.81, "Rh–Rh": 3.81}, "lowest_mixture_of_other_formulas": [{"formula": "ScNi2Si2", "space_group": "I4/mmm", "share_of_atoms": 0.75, "formation_energy_eV_per_atom": -0.806, "structure_is_from": "the Materials Project"}, {"formula": "ScRh2Si2", "space_group": "I4/mmm", "share_of_atoms": 0.25, "formation_energy_eV_per_atom": -1.088, "structure_is_by_analogy": true}], "energy_above_that_mixture_meV_per_atom": -3}, "structure": {"cell": {"a": 3.809, "c": 9.63}, "sites": [["Sc", "2g", 0, 0.5, 0.259], ["Ni", "1a", 0, 0, 0], ["Ni", "2g", 0, 0.5, 0.6284], ["Rh", "1b", 0.5, 0.5, 0], ["Si", "1c", 0.5, 0.5, 0.5], ["Si", "1d", 0, 0, 0.5], ["Si", "2g", 0, 0.5, 0.8584]], "relaxed_in": "r²SCAN", "before_relaxation": {"source": "a guess, made by putting other elements into another crystal's structure, and relaxing or resizing it with learned potentials", "space_group": "P-4m2", "cell": {"a": 3.816, "c": 9.613}, "sites": [["Sc", "2g", 0, 0.5, 0.2601], ["Ni", "1a", 0, 0, 0], ["Ni", "2g", 0, 0.5, 0.6281], ["Rh", "1b", 0.5, 0.5, 0], ["Si", "1c", 0.5, 0.5, 0.5], ["Si", "1d", 0, 0, 0.5], ["Si", "2g", 0, 0.5, 0.8583]]}}, "notes_on_the_results": {"notes": ["The relaxed crystal is itself among the listed phases, one built by analogy with a form of Sc₂Ni₃IrSi₄.", "No lower state came from starting with parallel or opposed spins."]}, "run_times": {"relaxation_and_ground_state": ["The learned potential PET-OMat, first guess at the structure, which DFT may not use (10 atoms): 9 s on 4 vCPUs (AMD EPYC).", "r²SCAN single point, 8 runs: from 12 s (10 atoms, 72 k-points, spin-polarised) to 45 s (20 atoms, 128 k-points, spin-polarised, light settings) on 4 vCPUs (AMD EPYC), summing to 3.2 min.", "r²SCAN single point (20 atoms, 128 k-points, spin-polarised, light settings): 22 s on 16 vCPUs (AMD EPYC).", "r²SCAN relaxation (10 atoms, 256 k-points, 6 steps): 31 s on 4 vCPUs (AMD EPYC).", "r²SCAN single point with band energies (10 atoms, 300 k-points, bands at 160 k-points): 13 s on 16 vCPUs (AMD EPYC).", "Together these used 25 vCPU-minutes."]}}